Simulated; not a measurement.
{"formula": "C14H18Cl3NO2S", "space_group": "P2_1", "property": "effective masses", "method": {"name": "r²SCAN+rVV10 without spin–orbit coupling or phonons, as the bare bands' conductivity masses, averaged over each edge's carriers at 300 K", "program": "The DFT code and BoltzTraP2 26.3.1"}, "notes": ["A carrier's mass is the harmonic mean over directions.", "The distance to the next band is the least at one k-point, among the states within 0.1 eV of the edge.", "A density-of-states mass gives the effective density of states at 300 K, and can lie under the conductivity mass where a band isn't parabolic.", "Values are capped at 50 mₑ. A heavier mass is only rough, and the interpolation's noise can make it far too light.", "Coordinates of k are in the reciprocal axes of the conventional cell.", "The remaining notes are on the crystal's structure and ground state.", "In a crystal of molecules, the gap in r²SCAN+rVV10 was typically 35 to 45% narrower than by G₀W₀ in our tests."], "caution": "Some of these results are doubtful; see the notes after them.", "values": {"electron_mass_mₑ": 21, "electron_masses_by_direction_mₑ": {"at 12° from c": 14, "along b": 24, "at 12° from the normal to the bc plane": 33}, "electron_density_of_states_mass_mₑ": 13, "effective_density_of_conduction_states_at_300_K_per_cm3": 1.1e+21, "conduction_bottom_at": "near k = (0.04, 0.16, −0.47)", "distance_to_the_next_conduction_band_eV": 0.0, "hole_mass_mₑ": 8.8, "hole_masses_by_direction_mₑ": {"along b": 3.0, "normal to the bc plane": "over 50", "along c": "over 50"}, "hole_density_of_states_mass_mₑ": 7.1, "effective_density_of_valence_states_at_300_K_per_cm3": 4.8e+20, "valence_top_at": "Γ", "distance_to_the_next_valence_band_eV": 0.08}, "structure": {"cell": {"a": 10.569, "b": 5.953, "c": 13.481, "beta": 105.88}, "sites": [["C", "2a", 0.0755, 0, 0.1938], ["C", "2a", 0.1216, 0.5061, 0.4408], ["C", "2a", 0.1257, 0.5972, 0.5366], ["C", "2a", 0.1636, 0.4296, 0.0726], ["C", "2a", 0.1741, 0.6242, 0.3725], ["C", "2a", 0.1842, 0.8056, 0.5644], ["C", "2a", 0.2241, 0.3442, 0.7839], ["C", "2a", 0.232, 0.0657, 0.9245], ["C", "2a", 0.2312, 0.8347, 0.3996], ["C", "2a", 0.2364, 0.9247, 0.4961], ["C", "2a", 0.254, 0.3089, 0.9001], ["C", "2a", 0.2779, 0.9701, 0.3217], ["C", "2a", 0.3915, 0.3917, 0.9556], ["C", "2a", 0.4221, 0.9278, 0.3222], ["H", "2a", 0.0763, 0.3444, 0.4176], ["H", "2a", 0.0811, 0.5079, 0.5885], ["H", "2a", 0.0952, 0.5353, 0.0992], ["H", "2a", 0.1253, 0.2853, 0.7445], ["H", "2a", 0.1303, 0.0147, 0.8902], ["H", "2a", 0.1434, 0.2518, 0.0782], ["H", "2a", 0.167, 0.5541, 0.297], ["H", "2a", 0.1862, 0.8783, 0.6387], ["H", "2a", 0.2322, 0.5204, 0.7643], ["H", "2a", 0.2583, 0.0307, 1.0071], ["H", "2a", 0.2638, 0.473, 0.1152], ["H", "2a", 0.2715, 0.1497, 0.3375], ["H", "2a", 0.2794, 0.0894, 0.5171], ["H", "2a", 0.2949, 0.2482, 0.7552], ["H", "2a", 0.2941, 0.9606, 0.8903], ["H", "2a", 0.4023, 0.5709, 0.9427], ["H", "2a", 0.4158, 0.3607, 0.0385], ["H", "2a", 0.463, 0.3031, 0.9248], ["O", "2a", 0.0417, 0.1437, 0.2463], ["O", "2a", 0.203, 0.9183, 0.2198], ["N", "2a", 0.0085, 0.8958, 0.1062], ["S", "2a", 0.1385, 0.5018, 0.9407], ["Cl", "2a", 0.4492, 0.6422, 0.2924], ["Cl", "2a", 0.4603, 0.1045, 0.2258], ["Cl", "2a", 0.4714, 0.4981, 0.5571]], "relaxed_in": "r²SCAN+rVV10", "starting_structure": "a measured one from the Crystallography Open Database"}, "ground_state": {"method": "r²SCAN+rVV10", "program": "dft", "energy_above_hull_meV_per_atom": 235, "magnetic_order": "none"}, "notes_on_the_results": {"notes": ["The conduction band comes within 0.02 eV of its bottom at the zone-boundary point k = (0, 0, 0.5) too.", "The valence band comes within 0.02 eV of its top at the zone-boundary point k = (0, 0, 0.5) too.", "Holes, whose edge lies at Γ: 2.95 mₑ along b, 740 normal to the bc plane and 1600 along c, with a harmonic mean of 8.80. Their band comes within 0.02 eV of that edge at the zone-boundary point k = (0, 0, 0.5), where the gap counts as direct. Their density-of-states mass, with all bands and valleys, is 7.11 mₑ. At the edge's own wavevector, the next band lies 0.17 eV lower. Among the states within 0.1 eV of the edge, that vertical distance falls to about 0.08 eV.", "A check of the slopes at some points suggests that the interpolation makes the electrons about 9% too heavy."], "on_the_method": {"known_error": "We have no test on crystals of molecules or on bands as narrow as its electrons' and holes', whose masses depend strongly on the functional, and whose real carriers often hop as small polarons."}}, "run_times": {"this_property": ["r²SCAN+rVV10 single point with band energies, 6 runs (78 atoms, 12 k-points): from 14 s (bands at 1 k-point) to 3.6 min (bands at 140 k-points) on 16 vCPUs, summing to 11 min.", "BoltzTraP2, band interpolation and Boltzmann transport (78 atoms, 8 bands, 142 irreducible k-points): 3 s on 4 vCPUs (AMD EPYC).", "Together these used 3.0 vCPU-hours."]}}